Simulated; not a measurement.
{"formula": "YRh6Zn5", "space_group": "Immm", "property": "orbital make-up of the electronic states", "method": {"name": "r²SCAN, with Löwdin's projections of the states", "program": "our DFT code", "known_error": "In our tests on 61 crystals, our DFT code and VASP agreed within 0.05 eV on a centre and 1 point on a share nine times in ten, but another choice of orbitals often changes a share by 10 to 60% of itself, and typically moves a centre by 0.1 eV, or by 0.3 for an early metal's d and 0.7 for a metal's p."}, "notes": ["Our DFT code projects the states on free atoms' orbitals, made orthogonal by Löwdin's method, and our own script averages over energy, so counts and shares are approximate.", "A shell's centre is the mean energy of the middle 80% of its filled states, over all its element's atoms, and its marks are the means around their 10% and 90% points. Its count includes its share of the bonds, so a formally empty shell has one too.", "In our tests against measurement (in arXiv:1505.05245 and arXiv:2007.11150), r²SCAN put the d states of Zn and Cd 1.6 to 3.2 eV too high.", "Energies are from the Fermi level, and states are counted down to −12 eV, or −17 for Y 4d and Zn 3d. A shell may have gaps between its marks, so its centre is a mean and needn't be a level. Weight in a distant band can pull a mark far out, and the centre too.", "Densities of states are of both spins, and are converged to about 5%, except beside narrow peaks and in dips. Those at the Fermi level are averaged over about 0.1 eV, so beside a steep edge they take in its tail.", "The rest of the states lies in shells that aren't named, such as most elements' outer s, or in no orbital, as between the atoms. Most metals' empty p shells aren't projected on, so their neighbours' counts and shares take in part of that weight.", "The d shell of Y is wide enough to take in part of the neighbours' states, so its weight in the filled states and at the Fermi level can be too high."], "values": {"filled_shells": {"Y 4d": {"electrons_per_atom": 2.4, "centre_eV": -2.8, "lower_mark_eV": -5.7, "upper_mark_eV": -0.9}, "Rh 4d": {"electrons_per_atom": 8.6, "centre_eV": -1.98, "lower_mark_eV": -4.3, "upper_mark_eV": -0.6}, "Zn 3d": {"electrons_per_atom": 10.0, "centre_eV": -6.77, "lower_mark_eV": -7.0, "upper_mark_eV": -6.1}}, "states_at_the_fermi_level_per_eV_per_atom": 0.44, "mean_states_per_eV_per_atom_in_ranges_from_the_fermi_level": {"−1.5 to 0 eV": 1.26, "−0.3 to 0 eV": 0.54, "0 to 0.3 eV": 0.41, "0 to 1.5 eV": 0.26}, "shares_at_the_fermi_level_percent": {"Rh 4d": 69, "Y 4d": 4, "Zn 3d": 2, "the rest": 26}, "states_at_the_fermi_level_per_eV_per_atom_of_its_element": {"Y 4d": 0.21, "Rh 4d": 0.61, "Zn 3d": 0.017}}, "structure": {"cell": {"a": 4.318, "b": 6.164, "c": 12.899}, "sites": [["Y", "2a", 0, 0, 0], ["Rh", "4h", 0, 0.2256, 0.5], ["Rh", "8l", 0, 0.2634, 0.1733], ["Zn", "2d", 0.5, 0, 0.5], ["Zn", "4i", 0, 0, 0.3291], ["Zn", "4j", 0.5, 0, 0.1618]], "relaxed_in": "r²SCAN", "starting_structure": "a calculated one from the Alexandria database"}, "ground_state": {"method": "r²SCAN", "program": "our DFT code", "energy_above_hull_meV_per_atom": 22, "magnetic_order": "none"}, "notes_on_the_results": {"notes": ["Within 1.5 eV of the Fermi level the density of states, per eV and atom and averaged over about 0.1 eV, is highest (1.66) at −1.40 eV. Within 1.5 eV of the Fermi level it is lowest (0.15) at +1.00 eV."]}, "run_times": {"this_property": ["Our DFT code, r²SCAN single point with density of states (12 atoms, 9×9×9 k-mesh, 16×16×16 k-mesh for the density of states): 57 s on 16 vCPUs (AMD EPYC)."]}}